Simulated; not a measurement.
{"step": "CH3C(O)O* → CH2C(O)O* + H*", "face": "Mo(111)", "about": "Part of a network of reactions for the thermal atomic layer deposition of Mo on itself. The slab was cut from the crystal at rev-vdW-DF2's lattice (a = 3.149 Å), and is 9.7 Å thick, with its lowest 50% of atoms held. In rev-vdW-DF2 its surface energy is 8% above that of the lowest face that was tried, (110). In rev-vdW-DF2's tests of this slab with Cl, CO and an adatom, a finer k-mesh than the energies' moved an energy of adsorption by up to 0.03 eV (1.5%), a wider cell (where the site was the same) by 0.010 eV (0.6%), and more held layers by 0.06 eV (3.7%), where the percentages are of those energies' mean size.", "method": "Plane-wave PAW DFT in our DFT code. rev-vdW-DF2 made the structures and vibrations, from starts that learned potentials proposed, and r²SCAN+rVV10, optB88-vdW and RPBE are single points on those structures. optB88-vdW is close kin to rev-vdW-DF2, so their agreement shows little, and RPBE has no dispersion, so it binds large fragments too weakly. A star marks what is adsorbed. Each fragment is alone in its cell on a clean face, where a film that grows is crowded and rough. Energies are electronic, with no zero-point energy unless they say so. The slab is Mo84, with its lowest 42 atoms held, in a cell of 1.20 nm² by 27.5 Å, with a dipole correction. Its k-mesh is 2×2 shifted for structures and 3×3 shifted for energies, which are extrapolated from a Gaussian smearing of 0.2 eV. Each energy had a search for lower electronic states. rev-vdW-DF2's also tested for a magnet, and the other methods have spin only where it found one. Wavenumbers are with the slab held still, so by the reduced mass the stretch of a bond to one of its atoms is too low, by up to about half where that atom is much the lighter. Reactants and products are each at their lowest found, and apart, from runs that aren't among those timed here. Atoms count as bonded within 1.22 times the sum of their covalent radii plus 0.1 Å, and hollows of different stacking aren't told apart.", "search": "The learned potential PET-MAD began 18 scans and 40 guesses with the bonds half made, and refined the lowest, which it also tried at 24 other places. Another learned potential climbed from 32 copies of the lowest tops. DFT tried 3 of the lowest paths, and a lower one may exist. Moves between sites and conformers are taken to be faster than the step. One calculator jumped between all these structures, which is the likely cause of any warning on its trajectory's energy.", "known_errors": ["Against 15 barriers of small molecules on Ru, Rh, Ir and NiAl, derived from measurements (three are those of functionals that match molecular beams, one of them RPBE), the mean absolute error was 0.41 eV (46% of the mean size) in rev-vdW-DF2, 0.50 (55%) in r²SCAN+rVV10, 0.35 (39%) in optB88-vdW and 0.16 (18%) in RPBE. On average rev-vdW-DF2 put the 7 from the gas 0.56 eV (77%) too low, the 5 splittings on the surface 0.29 eV (31%) too low and the 3 recombinations 0.28 eV (22%) too high. In rev-vdW-DF2, 29 differences between them of over 0.2 eV (0.87 on average) were 58% off, and 86% had the right sign. So rev-vdW-DF2 missed our pass mark (0.2 eV and 25%, with differences under 50% off and 85% right in sign). RPBE met it. Trends between faces are barely tested. No measured case had a halogen, a precursor or a large ligand, or was on Mo or a silicide.", "A random 162 steps were searched again on PET-MAD alone, about three times as hard and from another seed. In rev-vdW-DF2 its top was over 0.1 eV lower (about 14% of a typical barrier) in 24, and that much higher in 11. Only 10 of the lower ones were converged saddles that lead to the products, and those were at most 0.5 eV lower.", "As a test of the program alone, VASP made r²SCAN+rVV10 single points on the same structures for 1099 steps of smaller fragments without spin. Its barriers differed from our DFT code's by a mean 0.004 eV (0.6% of their mean size), and by at most 0.03."], "outcome": "The top is a saddle that was converged on DFT's forces, with a negative curvature along its mode. DFT relaxations from its two sides gave the structures before and after it. Those could stop at 0.05 eV/Å, so either may be a shelf and no true minimum.", "top_above_the_reactants_eV": {"rev-vdW-DF2": 0.85, "r²SCAN+rVV10": 0.89, "optB88-vdW": 0.91, "RPBE": 1.05, "range": "0.20 eV, 22% of their mean size (0.06 eV without RPBE)"}, "reaction_energy_eV": {"rev-vdW-DF2": -0.36, "r²SCAN+rVV10": -0.43, "optB88-vdW": -0.3, "RPBE": -0.12, "range": "0.31 eV, 102% of their mean size (0.13 eV without RPBE)", "signs": "agree"}, "rates": {"about": "By transition-state theory, at kT/h over the highest in free energy of the top and the two sides, with no tunnelling, diffusion or count of equivalent paths. Where two fragments meet, a constant is per site, and is to be multiplied by both coverages. The adsorbate's atoms vibrate harmonically on a rigid slab, with imaginary modes and those under 50 cm⁻¹ raised to that, which understates the entropy of what is loosely bound.", "°C": [200, 300, 400], "forward": {"rev-vdW-DF2_zero_point_change_to_the_top_eV": -0.17, "rev-vdW-DF2_prefactor_over_the_top_at_300_°C_per_s": "6.2e+11", "log10_rate_constant_per_s": {"rev-vdW-DF2": [4.5, 5.8, 6.7], "r²SCAN+rVV10": [4.1, 5.5, 6.4], "optB88-vdW": [3.9, 5.3, 6.3], "RPBE": [2.4, 4.0, 5.2], "range": [2.1, 1.8, 1.5], "range_without_RPBE": [0.6, 0.5, 0.4]}}, "backward": {"rev-vdW-DF2_zero_point_change_to_the_top_eV": 0.0, "rev-vdW-DF2_prefactor_over_the_top_at_300_°C_per_s": "1.0e+13", "log10_rate_constant_per_s": {"rev-vdW-DF2": [0.0, 2.3, 3.9], "r²SCAN+rVV10": [-1.1, 1.4, 3.2], "optB88-vdW": [0.1, 2.4, 4.0], "RPBE": [0.4, 2.6, 4.2], "range": [1.5, 1.2, 1.0], "range_without_RPBE": [1.2, 1.0, 0.8]}}}, "in_rev-vdW-DF2": {"apart": {"CH3C(O)O*": "O to 2 Mo; O to 1 Mo", "CH2C(O)O*": "C to 2 Mo; C to 1 Mo; O to 1 Mo (×2)", "H*": "H to 2 Mo"}, "along_the_path": {"before": {"eV_against_the_top_on_the_structures_mesh": -0.67, "parting_C1–H4_Å": 1.1, "bonded": "O to 1 Mo (×2)"}, "top": {"eV_against_the_top_on_the_structures_mesh": 0.0, "parting_C1–H4_Å": 1.45, "bonded": "C to 1 Mo; H to 2 Mo; O to 1 Mo (×2)"}, "after": {"eV_against_the_top_on_the_structures_mesh": -1.16, "parting_C1–H4_Å": 3.24, "bonded": "C to 1 Mo; H to 2 Mo; O to 1 Mo (×2)"}}, "at_the_top": {"bonds_to_the_slab_Å": {"C1–Mo(s)": [2.55], "H4–Mo(s)": [1.87, 2.17], "O6–Mo(s)": [2.08], "O7–Mo(s)": [2.07]}, "own_bonds_Å": {"C1–H2": 1.1, "C1–H3": 1.1, "C1–C5": 1.47, "C5–O6": 1.29, "C5–O7": 1.29}, "bader_charge_e": -1.07, "bader_charges_e": {"C1": -0.17, "H2": 0.04, "H3": 0.06, "H4": -0.11, "C5": 1.46, "O6": -1.17, "O7": -1.18}, "work_function_eV": {"clean": 4.27, "with_it": 4.2}, "d_band_centre_of_the_bonded_atoms_when_clean_eV": -0.12, "largest_move_of_a_slab_atom_Å": 0.13, "wavenumbers_cm-1": "1087i 108 122 163 252 297 313 470 514 596 698 819 934 998 1061 1269 1335 1387 1525 2975 3048", "structure_Å": "C1 0.00 0.00 2.22; H2 -1.06 0.17 2.45; H3 0.66 0.49 2.95; H4 0.77 0.54 1.11; C5 0.34 -1.41 1.99; O6 1.59 -1.70 1.85; O7 -0.58 -2.31 1.85; Mo(s) -0.64 1.22 0.08; Mo(s) 1.90 0.76 -0.72; Mo(s) 2.69 -1.67 0.09; Mo(s) -1.40 -3.06 0.10"}}, "run_times": ["a search for a fragment's poses with the learned potential PET-MAD (91 atoms): 1,037 s on 16 vCPUs (Intel Xeon).", "a search for a step's saddles with the learned potential PET-MAD (91 atoms): 995 s on 16 vCPUs (AMD EPYC).", "rev-vdW-DF2 search for a saddle and its ends in our DFT code, with the learned potential PET-MAD choosing the steps (91 atoms): 1,610 s on 16 vCPUs (AMD EPYC).", "rev-vdW-DF2 relaxation of a slab in our DFT code (84 atoms): 71 s on 16 vCPUs (Intel Xeon).", "rev-vdW-DF2 single point on a slab in our DFT code, with a search for lower electronic states, 3 runs (84 to 91 atoms): 73 to 947 s each on 16 vCPUs (AMD EPYC, Intel Xeon).", "r²SCAN+rVV10 single point on a slab in our DFT code, with a search for lower electronic states, 2 runs (84 to 91 atoms): 220 to 356 s each on 16 vCPUs (AMD EPYC).", "optB88-vdW single point on a slab in our DFT code, with a search for lower electronic states, 2 runs (84 to 91 atoms): 70 s each on 16 vCPUs (AMD EPYC).", "RPBE single point on a slab in our DFT code, with a search for lower electronic states, 2 runs (84 to 91 atoms): 80 to 197 s each on 16 vCPUs (AMD EPYC, Intel Xeon).", "searches for saddles and their ends with a learned potential, and not DFT (91 atoms): 16 s on one shared H100.", "rev-vdW-DF2 force constants of an adsorbate by finite differences in our DFT code, 2 runs (91 atoms): 457 to 776 s each on 16 vCPUs (AMD EPYC, Intel Xeon)."]}